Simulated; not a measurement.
{"formula": "GdOsIrSi2", "space_group": "I-4m2", "property": "Mössbauer parameters", "of": {"nucleus": "193Ir"}, "method": {"name": "r²SCAN", "program": "dft", "known_error": "These runs use the DFT code's usual PAW data, as the ground state did."}, "notes": ["The hyperfine field rests on the calculated magnetic order, leaves out its orbital and dipolar parts, which can be as large, and isn't given as a value. It has hardly been tested at this nucleus, and may be several times off.", "Spin–orbit coupling is left out, which can move the gradients at and beside Gd, Os and Ir. In our tests it moved some heavy elements' by next to nothing, and Bi's in Bi₂Se₃ by over half.", "The gradients are those of the magnetic state, whose order, uneven filling of the orbitals or slight distortion can give a site a gradient or an asymmetry that the structure's symmetry forbids.", "The remaining notes are on the crystal's structure and ground state.", "r²SCAN can choose the wrong magnetic order in a metal."], "structure": {"cell": {"a": 4.136, "c": 9.777}, "sites": [["Gd", "2a", 0, 0, 0], ["Os", "2c", 0, 0.5, 0.25], ["Ir", "2d", 0, 0.5, 0.75], ["Si", "4e", 0, 0, 0.3723]], "relaxed_in": "r²SCAN", "starting_structure": "a calculated one from the Open Quantum Materials Database"}, "values": {"sites": {"Ir": {"isomer_shift_mm_per_s": 0.02, "quadrupole_splitting_mm_per_s": 1.76, "Vzz_1e21_V_per_m2": 11.4, "asymmetry": 0.0, "Vzz_axis": "along c", "contact_hyperfine_field_T": null}}}, "ground_state": {"method": "r²SCAN", "program": "dft", "energy_above_hull_meV_per_atom": 0, "magnetic_order": "antiferromagnetic"}, "notes_on_the_results": {"notes": ["The parameters are for atoms at rest. Velocities are for the γ ray of 73 keV. The splitting has the sign of eQVzz, for the ground level's tabulated quadrupole moment Q of +751 mb (Stone, IAEA, INDC(NDS)-0833, 2021).", "At Ir the calculation gives a contact hyperfine field of size 4.1 T.", "By Löwdin's projections in the DFT code, Ir's d orbitals hold 8.09 electrons, and dxy + dx²−y² − (dxz + dyz)/2 − dz² is −0.15, with z along the axis of Vzz. These counts move charge from anions to cations, so they compare only between sites with like neighbours, and to about 0.03 electron. A positive imbalance makes Vzz more positive, but uneven p orbitals, which aren't counted, often outweigh it.", "The isomer shift is against Ir metal, from the density at the nucleus by a straight line that is fitted to the measured shifts of 7 sites. So few sites make the known error itself unsure, and five of them are complex ions, which we calculated in salts of our own choice."]}, "run_times": {"this_property": ["r²SCAN single point with electric field gradients (10 atoms, 2,688 k-points, spin-polarised): 3.1 min on 16 vCPUs (Intel Xeon).", "r²SCAN single point with electric field gradients on a coarser k-mesh as a check (10 atoms, 1,152 k-points, spin-polarised): 2.9 min on 16 vCPUs (Intel Xeon).", "r²SCAN single point (10 atoms, 576 k-points, spin-polarised): 44 s on 16 vCPUs (AMD EPYC).", "Together these used 1.8 vCPU-hours."]}}